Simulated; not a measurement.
{"formula": "CrTaNbO6", "space_group": "P4_2nm", "property": "altermagnetism and spin splitting", "method": {"name": "r²SCAN+U (U = 1 eV on Cr)", "program": "dft", "known_error": "Its classing of a given order agreed with a second analysis for all 137 antiferromagnets in our tests, so it is as sure as the calculated order and structure."}, "notes": ["These values belong to the calculated collinear order, which may well not be the real one, and another order would have others.", "The values leave out spin–orbit coupling.", "The remaining notes are on the crystal's structure and ground state.", "r²SCAN+U can choose the wrong magnetic order, or give one to a crystal that really has none."], "caution": "The crystal's structure or ground state is in some doubt; see the notes after the results.", "values": {"is_altermagnet": false, "largest_spin_moment_within_a_sphere_μB": 2.52, "best_other_order_less_best_altermagnet_meV_per_magnetic_atom": -0.2}, "structure": {"cell": {"a": 4.692, "c": 9.154}, "sites": [["Cr", "2a", 0, 0, 0], ["Ta", "2a", 0, 0, 0.3391], ["Nb", "2a", 0, 0, 0.6646], ["O", "4c", 0.2031, 0.2031, 0.4954], ["O", "4c", 0.1969, 0.1969, 0.1686], ["O", "4c", 0.1995, 0.1995, 0.8368]], "relaxed_in": "r²SCAN+U (U = 1 eV on Cr)", "starting_structure": "a calculated one from the Alexandria database"}, "ground_state": {"method": "r²SCAN+U", "program": "dft", "energy_above_hull_meV_per_atom": 16, "magnetic_order": "antiferromagnetic", "kind_of_order_is_decided_in_this_method": false}, "notes_on_the_results": {"notes": ["In the calculated order, spins are opposed in half of the Cr–Nb pairs at 3.07 Å and in none at 3.64 Å. The real crystal's pattern can be another.", "It isn't an altermagnet, since a translation takes one spin's atoms to the other's, which makes the two spins' bands the same at every k-point. Of the orders that were searched, the best altermagnet lies within 1 meV per Cr or Nb atom of it, which is too close to rank.", "The remaining notes are on the crystal's structure and ground state.", "The ground state's band edges weren't searched for again with spin–orbit coupling, so its gap with that may be too wide.", "The crystal has moments on Nb, which has no U, and in our tests on such compounds so narrow a gap in r²SCAN+U was typically a seventh of HSE06's."]}}